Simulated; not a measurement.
{"formula": "Sc3InO", "space_group": "Cmcm", "property": "plasma frequency and Fermi velocity", "method": {"name": "r²SCAN", "program": "The DFT code and BoltzTraP2 26.3.1", "known_error": "In our tests on 28 metals, its plasma frequencies missed the measured ones by 13% in the median and were mostly too high, most of all in the magnets Fe and FeSn, at 1.7 and 2.6 times the measured."}, "notes": ["BoltzTraP2 interpolated the bands from 1184 irreducible k-points. The sums over the Fermi surface are at 300 K, without spin–orbit coupling. The plasma frequency is Drude's, unscreened. All electrons are taken to have one mean free path λ, which isn't calculated. Correlations that make electrons heavier are left out."], "structure": {"cell": {"a": 6.074, "b": 10.273, "c": 6.01}, "sites": [["Sc", "4c", 0, 0.2466, 0.25], ["Sc", "8e", 0.2545, 0, 0], ["In", "4c", 0, 0.7642, 0.25], ["O", "4c", 0, 0.4475, 0.25]], "relaxed_in": "r²SCAN", "starting_structure": "a calculated one from the Alexandria database"}, "values": {"plasma_frequency_eV": 1.69, "rms_fermi_velocity_1e5_m_per_s": 2.38, "resistivity_times_mean_free_path_1e-16_ohm_m2": 45.4, "lowest_plasma_frequency_eV": 1.41, "highest_plasma_frequency_eV": 1.96, "resistivity_times_mean_free_path_along_best_axis_1e-16_ohm_m2": 33.9, "resistivity_times_mean_free_path_along_worst_axis_1e-16_ohm_m2": 58.1}, "ground_state": {"method": "r²SCAN", "program": "dft", "energy_above_hull_meV_per_atom": 71, "magnetic_order": "none"}, "notes_on_the_results": {"notes": ["The plasma frequency is 1.96 eV along c, 1.67 along b and 1.41 along a, with a root mean square of 1.69. On their own k-mesh, these sums have 0.36 states per eV and atom at the Fermi level.", "The resistivity times λ is 33.9 × 10⁻¹⁶ Ω m² along c, 51.7 along b and 58.1 along a, with a harmonic mean of 45.4.", "The remaining notes are on the crystal's structure and ground state.", "The crystal lies 71 meV per atom above another structure of this formula, one from OQMD in space group Pm-3m."]}, "run_times": {"this_property": ["r²SCAN single point with band energies, 7 runs (10 atoms, 240 k-points): from 8 s (bands at 80 k-points) to 57 s (bands at 1,184 k-points) on 16 vCPUs, summing to 2.6 min.", "BoltzTraP2, band interpolation and Boltzmann transport, 4 runs (10 atoms, 5 bands): from 2 s (80 irreducible k-points) to 7 s (1,184 irreducible k-points) on 4 vCPUs (AMD EPYC), summing to 15 s.", "Together these used 42 vCPU-minutes."]}}